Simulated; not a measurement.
{"material": "amorphous Zr₀.₉La₀.₁O₁.₄₂N₀.₃₅ on monolayer WS₂", "family": "amorphous insulators on monolayer channels", "design": {"channel": "WS2", "host": "Zr", "guest": "La", "share": 0.1, "nitrogen": 0.2}, "what": "one periodic stack of amorphous Zr₀.₉La₀.₁O₁.₄₂N₀.₃₅ and monolayer WS₂, with two interfaces", "formula": "La4W12Zr36H8N14O61S24", "method": "A stack is periodic, with one perfect trigonal prismatic sheet of 12 formula units between the two faces of a film of the insulator. The film was melted and quenched alone by the learned potential PET-MAD, with every mass set to 25 u, and four hydrogens on each face, which extra anions balance (two H₂O in an oxide). Restraints kept it within 21 Å, the anions apart, and each hydrogen on an anion near its face. That potential, with D3's dispersion, laid the sheet on the film and set the stack's height. Then r²SCAN+rVV10 relaxed its atoms for up to about eight steps at Γ, and r²SCAN at one other k-point lined up the sheet and the film's middle by the potentials at their atoms. The insulator's edges are medians over 6 cells of the glass alone, which PET-MAD quenched and r²SCAN relaxed. They are from PBE0 with 1/ε∞ of exact exchange, in one snapshot of PET-MAD's zero-point and 300 K vibrations. The sheet is cut from the 2H crystal, as r²SCAN+rVV10 relaxes that. Its edges are the free sheet's in HSE06, each moved as spin–orbit coupling moves r²SCAN's. The code is our DFT code, but for the crystal, the spin–orbit shifts and the glass's ε∞, which are VASP's.", "check_against_measurements": {"summary": "This method failed its check, against 20 barriers for holes by photoemission on MoS₂ and WS₂ of one or more layers. A change of insulator was 1.31 eV off (root mean square), where 0.5 was allowed and predicting no change gives 1.28. The values were 1.0 eV off, and the worst, one each of TiO₂ and ZnO, 2.5 eV. Three changes of channel on silica were 0.95 eV off, against 0.57. Six conduction edges by internal photoemission were from 0.4 eV too low to 1.4 eV too high. These figures are from before hydrogen was tethered to the anions in the melt. The channel's gap, which the barrier for electrons subtracts, is unchecked, as are the density, the permittivity and the bonds.", "properties": {}}, "caveats": ["The barriers rest on the dipoles of the film's faces, which the potential and the assumed amount of hydrogen set, and the standard errors leave that out. The potential feels no long-range field, and nothing keeps a film unpolarised. So a stack's barriers are for the film's middle, between faces whose own can differ by 2 eV. An insulator that is grown on a sheet may meet it quite differently, and its screening of the sheet's gap isn't included.", "A stack has a gap if r²SCAN gives it over 0.3 eV at its one k-point. The others are averaged in, and the mean is unsound if they are the majority.", "By our own rule, a cell is partly crystallised if its cations' strongest Bragg peak is over half a perfect crystal's. Glassy ones have 0.15 to 0.4 of it, and some lie between.", "The hybrid's gaps of these glasses can miss those of real films by about 2 eV either way. Silica's is 9.9 eV against a measured 8.9 (Afanas'ev and Stesmans, 2000).", "The quick quench leaves defects in some films, such as molecules of water, or silicon with under four anions."], "against_photoemission": "This very pair wasn't compared. In the check's ZrO₂ on monolayer WS₂, the barrier for holes is 0.57 eV below one group's measured value. Nitrogen moves the valence edge, and this design may miss by another amount.", "this_stack": {"electron_barrier_ev": 2.027, "hole_barrier_ev": 0.016, "r2scan_gap_at_one_k_point_ev": 1.638}, "mean_of_all_stacks": {"electron_barrier_ev": 1.649, "hole_barrier_ev": 0.398, "percent_with_a_gap": 100.0}, "partly_crystallised": false, "strongest_bragg_peak_of_the_cations": 0.295, "closest_pair_across_without_hydrogen": {"atoms": "S–O", "angstrom": 3.03}, "hydrogens_on_no_anion": 0, "quench_ps": 14.7, "structure_from_learned_potential": {"lattice_angstrom": [[10.97, 0.0, 0.0], [-5.485, 9.5, 0.0], [0.0, 0.0, 26.172]], "sites_fractional": [["W", 0.1733, 0.6724, 0.0543], ["S", 0.8399, 0.3377, 0.9946], ["S", 0.8391, 0.3382, 0.114], ["W", 0.3398, 0.0046, 0.0541], ["S", 0.0066, 0.6715, 0.9942], ["S", 0.0062, 0.6718, 0.1138], ["W", 0.1729, 0.1713, 0.0543], ["S", 0.8395, 0.838, 0.9943], ["S", 0.8395, 0.8379, 0.114], ["W", 0.339, 0.5034, 0.0544], ["S", 0.0066, 0.1716, 0.9946], ["S", 0.0062, 0.1709, 0.1141], ["W", 0.5067, 0.8397, 0.054], ["S", 0.1715, 0.504, 0.9955], ["S", 0.1731, 0.505, 0.114], ["W", 0.5058, 0.3373, 0.0543], ["S", 0.1733, 0.0051, 0.9944], ["S", 0.173, 0.0047, 0.1137], ["W", 0.6742, 0.6718, 0.0542], ["S", 0.3396, 0.3374, 0.9948], ["S", 0.3397, 0.3384, 0.1141], ["W", 0.8396, 0.0046, 0.0542], ["S", 0.5069, 0.6715, 0.9951], ["S", 0.5057, 0.6718, 0.1127], ["W", 0.6729, 0.1712, 0.0542], ["S", 0.3398, 0.838, 0.9943], ["S", 0.34, 0.8387, 0.1138], ["W", 0.8403, 0.5046, 0.0541], ["S", 0.5065, 0.1714, 0.9945], ["S", 0.5062, 0.1713, 0.1139], ["W", 0.0063, 0.8381, 0.054], ["S", 0.6728, 0.5042, 0.995], ["S", 0.6732, 0.5048, 0.1136], ["W", 0.0053, 0.3369, 0.0546], ["S", 0.6735, 0.0051, 0.9943], ["S", 0.6732, 0.005, 0.1139], ["O", 0.3778, 0.6845, 0.6871], ["O", 0.3678, 0.5018, 0.6055], ["Zr", 0.9735, 0.6946, 0.3429], ["N", 0.536, 0.0874, 0.5748], ["O", 0.1681, 0.8693, 0.3256], ["Zr", 0.4796, 0.8392, 0.7505], ["O", 0.1615, 0.5655, 0.5776], ["Zr", 0.5496, 0.7113, 0.6479], ["O", 0.2578, 0.3623, 0.4131], ["O", 0.3764, 0.2781, 0.332], ["Zr", 0.4723, 0.3946, 0.6085], ["O", 0.0658, 0.6176, 0.6855], ["Zr", 0.3305, 0.4454, 0.341], ["O", 0.4928, 0.3782, 0.5316], ["O", 0.3449, 0.3954, 0.8021], ["Zr", 0.6331, 0.0274, 0.3148], ["N", 0.2549, 0.2993, 0.7068], ["O", 0.3924, 0.6571, 0.3692], ["Zr", 0.3146, 0.0495, 0.3593], ["O", 0.2368, 0.1115, 0.4163], ["Zr", 0.2208, 0.8317, 0.6871], ["O", 0.649, 0.3641, 0.6091], ["O", 0.7001, 0.747, 0.4295], ["O", 0.2168, 0.1274, 0.5264], ["O", 0.1053, 0.4629, 0.8289], ["Zr", 0.6237, 0.2892, 0.53], ["O", 0.5278, 0.398, 0.4303], ["O", 0.9582, 0.0799, 0.702], ["Zr", 0.4557, 0.3948, 0.7364], ["Zr", 0.0555, 0.1671, 0.5432], ["Zr", 0.5101, 0.7569, 0.4328], ["N", 0.3565, 0.1744, 0.6234], ["Zr", 0.8557, 0.8044, 0.5921], ["N", 0.6479, 0.8397, 0.7152], ["O", 0.8561, 0.7328, 0.2948], ["Zr", 0.3254, 0.5748, 0.5352], ["O", 0.9435, 0.9314, 0.7967], ["O", 0.6559, 0.5996, 0.8836], ["Zr", 0.544, 0.1571, 0.6555], ["La", 0.1078, 0.2616, 0.7806], ["Zr", 0.0856, 0.6883, 0.5583], ["O", 0.5543, 0.5234, 0.6754], ["O", 0.5775, 0.0253, 0.7869], ["La", 0.8122, 0.5288, 0.6752], ["Zr", 0.1658, 0.1143, 0.6654], ["Zr", 0.7661, 0.5431, 0.8281], ["O", 0.7898, 0.2298, 0.3008], ["N", 0.3524, 0.9158, 0.4061], ["O", 0.9452, 0.0181, 0.3752], ["O", 0.1892, 0.8578, 0.5113], ["N", 0.311, 0.5775, 0.2763], ["La", 0.1775, 0.473, 0.6591], ["N", 0.5755, 0.9263, 0.4824], ["Zr", 0.586, 0.3842, 0.3625], ["Zr", 0.1821, 0.753, 0.4415], ["O", 0.0011, 0.7865, 0.4166], ["Zr", 0.2679, 0.7277, 0.3255], ["O", 0.3519, 0.1165, 0.8148], ["N", 0.0517, 0.5911, 0.2871], ["O", 0.8367, 0.7486, 0.6746], ["O", 0.7271, 0.8984, 0.6162], ["O", 0.4862, 0.6039, 0.4869], ["Zr", 0.9546, 0.3993, 0.3297], ["Zr", 0.6746, 0.6163, 0.501], ["O", 0.2214, 0.8569, 0.6073], ["O", 0.5564, 0.5466, 0.331], ["O", 0.3098, 0.684, 0.4749], ["O", 0.9746, 0.676, 0.8578], ["Zr", 0.0737, 0.5737, 0.7697], ["N", 0.557, 0.2802, 0.7245], ["N", 0.8554, 0.8072, 0.515], ["O", 0.5421, 0.1745, 0.3668], ["Zr", 0.86, 0.1118, 0.6393], ["O", 0.5997, 0.6222, 0.2185], ["O", 0.427, 0.9259, 0.3003], ["Zr", 0.5517, 0.0633, 0.4359], ["Zr", 0.6742, 0.7126, 0.2835], ["O", 0.6851, 0.3449, 0.8386], ["O", 0.6475, 0.6298, 0.5817], ["O", 0.6291, 0.9668, 0.3858], ["La", 0.1455, 0.9143, 0.8045], ["Zr", 0.3185, 0.0289, 0.5572], ["O", 0.0209, 0.0094, 0.6021], ["O", 0.6791, 0.8934, 0.2831], ["N", 0.1047, 0.6129, 0.3816], ["O", 0.0489, 0.395, 0.7354], ["O", 0.7229, 0.2491, 0.4714], ["N", 0.1403, 0.9523, 0.7111], ["O", 0.7503, 0.1984, 0.6603], ["O", 0.618, 0.5563, 0.7866], ["Zr", 0.8463, 0.8805, 0.7295], ["Zr", 0.4717, 0.5671, 0.8425], ["Zr", 0.9067, 0.8944, 0.4389], ["O", 0.4691, 0.7213, 0.8108], ["Zr", 0.6187, 0.9595, 0.5552], ["Zr", 0.3342, 0.2735, 0.4679], ["O", 0.936, 0.3124, 0.4058], ["O", 0.1109, 0.3383, 0.3302], ["O", 0.4713, 0.762, 0.5799], ["Zr", 0.0472, 0.2115, 0.399], ["O", 0.8407, 0.1148, 0.5598], ["N", 0.2378, 0.7716, 0.7648], ["O", 0.4472, 0.1463, 0.4884], ["O", 0.3301, 0.515, 0.8966], ["O", 0.9182, 0.6537, 0.5968], ["O", 0.439, 0.9667, 0.6895], ["O", 0.9907, 0.1049, 0.4696], ["O", 0.0623, 0.2542, 0.6174], ["O", 0.7572, 0.4877, 0.4964], ["O", 0.8884, 0.5749, 0.7657], ["Zr", 0.5448, 0.1818, 0.794], ["O", 0.0267, 0.5821, 0.4894], ["O", 0.2146, 0.3587, 0.5164], ["Zr", 0.8776, 0.4447, 0.4413], ["N", 0.8118, 0.4772, 0.3698], ["H", 0.0372, 0.6023, 0.2492], ["H", 0.5762, 0.6378, 0.1846], ["H", 0.2303, 0.5216, 0.2516], ["H", 0.3981, 0.6291, 0.2536], ["H", 0.6621, 0.5908, 0.9204], ["H", 0.9923, 0.6739, 0.894], ["H", 0.2862, 0.4941, 0.9297], ["H", 0.1683, 0.4996, 0.8579]]}, "structure_after_r2scan": {"lattice_angstrom": [[10.97, 0.0, 0.0], [-5.485, 9.5, 0.0], [0.0, 0.0, 26.172]], "sites_fractional": [["W", 0.175, 0.6866, 0.0647], ["S", 0.8416, 0.3528, 0.0047], ["S", 0.8413, 0.3531, 0.1249], ["W", 0.3412, 0.0197, 0.0648], ["S", 0.0082, 0.6866, 0.0048], ["S", 0.0082, 0.6861, 0.1247], ["W", 0.1744, 0.1861, 0.0651], ["S", 0.8416, 0.8532, 0.0048], ["S", 0.8409, 0.8526, 0.125], ["W", 0.3407, 0.5192, 0.0643], ["S", 0.008, 0.1862, 0.005], ["S", 0.0076, 0.186, 0.125], ["W", 0.5081, 0.8544, 0.0641], ["S", 0.1734, 0.5191, 0.0048], ["S", 0.1749, 0.5198, 0.1247], ["W", 0.5082, 0.353, 0.0648], ["S", 0.1743, 0.0197, 0.005], ["S", 0.1746, 0.0195, 0.125], ["W", 0.675, 0.6864, 0.0646], ["S", 0.3408, 0.3518, 0.005], ["S", 0.3418, 0.3537, 0.1248], ["W", 0.8412, 0.0195, 0.0649], ["S", 0.5083, 0.6867, 0.0045], ["S", 0.5066, 0.6877, 0.1231], ["W", 0.6749, 0.1867, 0.0648], ["S", 0.3409, 0.8535, 0.0044], ["S", 0.3417, 0.8533, 0.1246], ["W", 0.8417, 0.5194, 0.0646], ["S", 0.5081, 0.1863, 0.0048], ["S", 0.508, 0.1865, 0.1248], ["W", 0.0078, 0.853, 0.0649], ["S", 0.675, 0.5195, 0.0049], ["S", 0.6754, 0.5194, 0.1245], ["W", 0.0077, 0.3528, 0.065], ["S", 0.6756, 0.0208, 0.0045], ["S", 0.6743, 0.0196, 0.1247], ["O", 0.379, 0.6806, 0.6842], ["O", 0.3683, 0.4984, 0.6027], ["Zr", 0.9742, 0.6887, 0.34], ["N", 0.5315, 0.0789, 0.5713], ["O", 0.1669, 0.8647, 0.3212], ["Zr", 0.4778, 0.8364, 0.7469], ["O", 0.1618, 0.5622, 0.574], ["Zr", 0.5505, 0.7059, 0.645], ["O", 0.2596, 0.3619, 0.4097], ["O", 0.3759, 0.2743, 0.3285], ["Zr", 0.471, 0.3896, 0.6059], ["O", 0.063, 0.6114, 0.683], ["Zr", 0.3302, 0.4406, 0.3382], ["O", 0.4926, 0.3743, 0.5287], ["O", 0.3417, 0.393, 0.8005], ["Zr", 0.6287, 0.0262, 0.3115], ["N", 0.2538, 0.2938, 0.7038], ["O", 0.3984, 0.6576, 0.3636], ["Zr", 0.3089, 0.0445, 0.356], ["O", 0.2281, 0.1106, 0.4119], ["Zr", 0.2162, 0.8261, 0.684], ["O", 0.6453, 0.3562, 0.6061], ["O", 0.7023, 0.7422, 0.4265], ["O", 0.2138, 0.1201, 0.5217], ["O", 0.1068, 0.4589, 0.8259], ["Zr", 0.6212, 0.2828, 0.5265], ["O", 0.5299, 0.3893, 0.4278], ["O", 0.956, 0.0765, 0.6975], ["Zr", 0.4529, 0.3874, 0.7348], ["Zr", 0.0557, 0.1628, 0.5397], ["Zr", 0.5114, 0.7506, 0.4292], ["N", 0.3548, 0.1687, 0.6195], ["Zr", 0.8542, 0.7983, 0.5896], ["N", 0.6482, 0.8366, 0.7129], ["O", 0.8572, 0.7326, 0.2935], ["Zr", 0.3262, 0.5711, 0.5322], ["O", 0.9526, 0.9473, 0.793], ["O", 0.6605, 0.6033, 0.8809], ["Zr", 0.5423, 0.1509, 0.652], ["La", 0.1012, 0.2521, 0.7766], ["Zr", 0.0804, 0.6807, 0.5547], ["O", 0.5514, 0.5166, 0.6735], ["O", 0.5766, 0.0219, 0.7841], ["La", 0.8065, 0.5198, 0.6721], ["Zr", 0.1648, 0.1094, 0.6616], ["Zr", 0.7658, 0.5393, 0.8254], ["O", 0.7891, 0.2274, 0.2964], ["N", 0.3477, 0.9155, 0.4032], ["O", 0.9406, 0.0076, 0.3723], ["O", 0.189, 0.8499, 0.5077], ["N", 0.3078, 0.5692, 0.272], ["La", 0.1772, 0.469, 0.6564], ["N", 0.5724, 0.9199, 0.4786], ["Zr", 0.5871, 0.3775, 0.3595], ["Zr", 0.1831, 0.7458, 0.4382], ["O", 0.0016, 0.779, 0.4132], ["Zr", 0.2679, 0.7229, 0.3202], ["O", 0.3578, 0.1252, 0.8097], ["N", 0.0486, 0.5838, 0.2831], ["O", 0.8302, 0.7428, 0.6719], ["O", 0.7263, 0.894, 0.6129], ["O", 0.4856, 0.596, 0.4832], ["Zr", 0.9551, 0.3917, 0.3263], ["Zr", 0.6733, 0.6082, 0.4979], ["O", 0.2133, 0.8505, 0.6039], ["O", 0.5567, 0.5414, 0.3316], ["O", 0.3118, 0.6769, 0.4697], ["O", 0.9796, 0.6765, 0.8516], ["Zr", 0.0702, 0.5685, 0.7666], ["N", 0.5601, 0.2785, 0.7203], ["N", 0.857, 0.7988, 0.5124], ["O", 0.54, 0.1659, 0.3616], ["Zr", 0.8584, 0.1086, 0.6351], ["O", 0.5992, 0.6198, 0.2232], ["O", 0.4245, 0.9211, 0.295], ["Zr", 0.5495, 0.0577, 0.4325], ["Zr", 0.676, 0.7161, 0.2888], ["O", 0.6863, 0.342, 0.8373], ["O", 0.6471, 0.6251, 0.5789], ["O", 0.6221, 0.9586, 0.3817], ["La", 0.1509, 0.9191, 0.8011], ["Zr", 0.3144, 0.0214, 0.5533], ["O", 0.0195, 0.0046, 0.5988], ["O", 0.6773, 0.8939, 0.2793], ["N", 0.1086, 0.6104, 0.3765], ["O", 0.0433, 0.3886, 0.7322], ["O", 0.7199, 0.241, 0.468], ["N", 0.1359, 0.9473, 0.7081], ["O", 0.7487, 0.1953, 0.6562], ["O", 0.6153, 0.5505, 0.7852], ["Zr", 0.8479, 0.8799, 0.7266], ["Zr", 0.4712, 0.5663, 0.8392], ["Zr", 0.9091, 0.8885, 0.4373], ["O", 0.4605, 0.7155, 0.8077], ["Zr", 0.618, 0.9542, 0.5515], ["Zr", 0.3346, 0.2715, 0.4652], ["O", 0.9382, 0.3068, 0.4022], ["O", 0.1093, 0.328, 0.3269], ["O", 0.4718, 0.757, 0.5765], ["Zr", 0.0488, 0.2019, 0.3951], ["O", 0.8395, 0.1085, 0.5557], ["N", 0.2331, 0.7691, 0.7618], ["O", 0.4449, 0.1416, 0.4846], ["O", 0.3432, 0.5266, 0.8993], ["O", 0.9143, 0.6455, 0.5945], ["O", 0.4349, 0.9608, 0.6864], ["O", 0.9894, 0.1005, 0.4661], ["O", 0.0611, 0.2504, 0.6138], ["O", 0.7581, 0.4812, 0.4948], ["O", 0.8813, 0.5637, 0.762], ["Zr", 0.5499, 0.1823, 0.7904], ["O", 0.0274, 0.5742, 0.4854], ["O", 0.2165, 0.3543, 0.5133], ["Zr", 0.876, 0.4346, 0.4387], ["N", 0.8116, 0.4689, 0.3673], ["H", 0.0287, 0.5912, 0.2454], ["H", 0.5913, 0.6718, 0.1949], ["H", 0.2274, 0.5114, 0.2475], ["H", 0.3963, 0.6149, 0.2498], ["H", 0.6724, 0.6149, 0.9174], ["H", 0.0054, 0.6706, 0.8863], ["H", 0.3032, 0.4582, 0.9263], ["H", 0.1717, 0.4984, 0.8545]]}, "definitions": "The barrier for holes is the channel's valence edge less the insulator's, and that for electrons is the insulator's conduction edge less the channel's. By our own rule, the glass's valence edge passes over one filled level for every 20 anions, which in oxides usually puts it 0.2 to 0.7 eV under the highest, and with nitrogen can put it further. Its conduction edge passes over up to as many empty levels that are spread over fewer than ten atoms.", "run_times": ["r²SCAN and HSE06 on the channel in our DFT code, 2 runs (3 to 12 atoms): 22 to 28 s each on 16 vCPUs (AMD EPYC, Intel Xeon).", "melt, quench and vibrations of the glass with PET-MAD, 6 runs (108 atoms): 1,938 to 2,370 s each on 4 vCPUs (AMD EPYC).", "r²SCAN relaxation of the glass in our DFT code, 6 runs (108 atoms): 148 to 864 s each on 16 vCPUs (AMD EPYC, Intel Xeon).", "levels of the glass in our DFT code, once with HSE06 and twice with dielectric-dependent PBE0, 6 runs (108 atoms): 274 to 532 s each on 16 vCPUs (AMD EPYC, Intel Xeon).", "melt and quench of the film with PET-MAD, 16 runs (123 atoms): 1,666 to 1,966 s each on 4 vCPUs (AMD EPYC).", "relaxation of the sheet on the film with PET-MAD and D3, 16 runs (159 atoms): 408 to 501 s each on 4 vCPUs (AMD EPYC).", "r²SCAN+rVV10 relaxation of the stack in our DFT code, 16 runs (159 atoms): 70 to 209 s each on 16 vCPUs (AMD EPYC, Intel Xeon)."]}